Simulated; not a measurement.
{"formula": "PbICl", "space_group": "Pnma", "property": "lattice thermal conductivity", "of": {"temperature_K": 600}, "method": {"name": "the phonons' Boltzmann equation with three-phonon, four-phonon and isotope scattering, and wave-like tunnelling between branches, on forces from r²SCAN+rVV10", "program": "The DFT code, phono3py 4.13 and FourPhonon 1.3, with our own scripts for the force constants", "known_error": "In our tests near 300 K, some in PBEsol, crystals that were too anharmonic for this method or had imaginary modes came out at 0.3 to 4 times the measured value."}, "notes": ["The crystal is taken as perfectly ordered, and any mixing of its elements on one kind of site, as in a solid solution, would usually lower the conductivity, and greatly if their masses differ widely.", "Wavevectors q are in the reciprocal axes of the conventional cell.", "The vibrations are calculated without spin–orbit coupling, which can shift them with such heavy atoms.", "The remaining notes are on the crystal's structure and ground state.", "Without spin–orbit coupling, the gap in r²SCAN+rVV10 of a halide of Tl or Pb is typically about 10% too narrow.", "With spin–orbit coupling a gap in r²SCAN+rVV10 is usually too narrow, so it needn't be nearer the real one than the gap without."], "caution": "Some of these results are doubtful; see the notes after them.", "values": {"conductivity_W_per_m_K": null}, "structure": {"cell": {"a": 8.177, "b": 4.59, "c": 9.634}, "sites": [["Pb", "4c", 0.2069, 0.25, 0.1237], ["I", "4c", 0.4689, 0.25, 0.8304], ["Cl", "4c", 0.3598, 0.25, 0.4405]], "relaxed_in": "r²SCAN+rVV10", "starting_structure": "a calculated one from the Materials Project"}, "ground_state": {"method": "r²SCAN+rVV10", "program": "dft", "energy_above_hull_meV_per_atom": 0, "magnetic_order": "none"}, "notes_on_the_results": {"notes": ["The conductivity isn't settled, since in displacements as large as thermal motion's at 600 K the cubic forces are 30.6% of the harmonic ones, and we trust force constants of the lattice at rest only up to 30%. The fitted force constants give no imaginary phonon.", "Its phonons' widths are on average 44.5% of their frequencies, counting none as over 100%, where we trust this perturbation theory only up to 8%. Without four-phonon scattering, whose calculated rates are unsure once they are so high, the mean width would be 23.5%. The solution itself came to 0.22 W/(m K), as a mean over directions. That and the figures below may be far off, and count as no values. In our tests, crystals that were too anharmonic mostly came out at 0.4 to 0.9 times their measured conductivities, but CuI at 4 times. The force constants were fitted to the forces in 118 randomly displaced supercells, with Born charges found by perturbation theory with r²SCAN.", "By direction, the solution came to 0.21 W/(m K) along a, 0.26 along b and 0.19 along c.", "The heat capacity is 1.37 MJ/(m³ K). In displacements as large as classical thermal motion's, the cubic forces are 31% of the harmonic ones. The strongest bonds set that figure, which says little of a loosely held atom. Over all the modes, most of which carry little heat, the phonons' widths are on average 44.5% of their frequencies, and would be 23.5% without four-phonon scattering. Four-phonon collisions make 49% of the scattering of those that carry the heat.", "Half of the heat is carried by phonons below 38 cm⁻¹, and nine tenths below 88, in a spectrum that reaches 203 and whose widest gap runs from 99 to 130. Half is carried by free paths of over 0.26 nm, in modes that hold 5.7% of the heat capacity. Half is carried by phonons that are faster than 0.99 km/s, and half by those that live longer than 0.28 ps. These medians follow whichever modes still carry the heat, so more scattering can raise them.", "By frequency, in steps of 20 cm⁻¹ from zero, the shares of the heat are 26, 27, 21, 14, 4, 0, 1 and 3%, with 5% above 160. By branch, counted from the lowest at each wavevector, the first 6 carry 11, 16, 4, 3, 6 and 6%, and the other 30 together 55%.", "These are the 8 modes with the largest shares of the heat on this mesh of 735 wavevectors, each with its number of equivalent wavevectors, its frequency, speed and lifetime, and their joint share: branch 2 at q = (0, 1/15, 0), ×2, 9 cm⁻¹, 1.8 km/s, 5.4 ps, 2.3%; branch 2 at q = (0, 1/15, 1/7), ×4, 10 cm⁻¹, 1.4 km/s, 3.7 ps, 1.8%; branch 2 at q = (1/7, 1/15, 1/7), ×8, 13 cm⁻¹, 1.3 km/s, 2.0 ps, 1.7%; branch 2 at q = (1/7, 1/15, 0), ×4, 12 cm⁻¹, 1.4 km/s, 3.0 ps, 1.6%; branch 2 at q = (0, 0, 1/7), ×2, 9 cm⁻¹, 1.6 km/s, 4.5 ps, 1.6%; branch 1 at q = (1/7, 0, 0), ×2, 8 cm⁻¹, 1.2 km/s, 5.6 ps, 1.5%; branch 1 at q = (0, 1/15, 0), ×2, 8 cm⁻¹, 1.7 km/s, 3.3 ps, 1.3%; branch 2 at q = (1/7, 0, 0), ×2, 9 cm⁻¹, 1.4 km/s, 3.0 ps, 1.1%. The modes nearest Γ also stand for the longer waves that the mesh misses, so their shares, and those of the lowest frequencies, depend on the mesh. The four-phonon rates are sampled at random, so the lifetime and share of a mode that is scattered mostly that way can be far off.", "It would be 21% higher without four-phonon scattering, the same with one isotope of each element, and the same by relaxation times, which treat every collision as resisting the flow. Tunnelling between modes gives 82% of it, or 0.18 W/(m K), which is left out of the shares of the heat above. In grains of 100 nm, whose walls scatter every phonon, it is 0.22 W/(m K), or 100% as much. That includes 0.18 W/(m K) of tunnelling, which was calculated again with the walls' scattering added to the modes' widths. Of the heat in those grains, tunnelling aside, half is carried below 39 cm⁻¹ and nine tenths below 88, and the lowest three branches carry 29%. With tunnelling, the conductivity within such a grain is 0.21 W/(m K) along a, 0.26 along b and 0.19 along c. Tunnelling isn't calculated again for the mean values without four-phonon scattering and with one isotope of each element, but is held at 0.18 W/(m K).", "By the fitted force constants, the lowest optical mode at Γ is 15 cm⁻¹, with 98% of its kinetic energy on Pb; and the lowest mode of the waves that double the cell, at q = (0, 0, 1/2), is 19 cm⁻¹, moving the atoms mostly along b, with 97% of its kinetic energy on Pb. Under 40 cm⁻¹ the fit can be off by tens of cm⁻¹, and can hide a weak instability. A mode can be low because its atoms are heavy, so these shares needn't show which atom is held most loosely.", "At 600 K its phonons are strongly damped. Heat then also shifts their frequencies, which is left out, and can change the value by a third or more.", "A separate calculation of its harmonic spectrum, by frozen waves, found no imaginary mode at its own wavevectors.", "The remaining notes are on the crystal's structure and ground state.", "Learned potentials relaxed some other structures of this formula and put them higher, and DFT didn't calculate them, so one may still be lower."]}, "run_times": {"this_property": ["Drawing of randomly displaced supercells: 2 s on 4 vCPUs (AMD EPYC).", "r²SCAN+rVV10 single point, 84 runs: from 8 s (48 atoms, 3 k-points) to 62 s (60 atoms, 4 k-points) on 16 vCPUs, summing to 17 min.", "r²SCAN+rVV10 single point, 38 runs: from 13 s (36 atoms, 3 k-points) to 24 s (48 atoms, 2 k-points) on 4 vCPUs (AMD EPYC), summing to 12 min.", "r²SCAN DFPT permittivity and Born charges with their ground state (12 atoms, 45 k-points, further k-points of its own for the field's response): 21 s on 16 vCPUs (AMD EPYC).", "phono3py and FourPhonon, phonon Boltzmann transport with three-phonon scattering and randomly sampled four-phonon processes, after a fit of force constants to given forces (12 atoms, 735 three-phonon q-points): 4.0 min on 16 vCPUs (AMD EPYC).", "Together these used 6.5 vCPU-hours."]}}